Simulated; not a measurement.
{"formula": "TlLa2CuS4", "space_group": "Cmcm", "property": "orbital make-up of the electronic states", "method": {"name": "r²SCAN+rVV10, with Löwdin's projections of the states", "program": "our DFT code", "known_error": "In our tests on 61 crystals, our DFT code and VASP agreed within 0.05 eV on a centre and 1 point on a share nine times in ten, but another choice of orbitals often changes a share by 10 to 60% of itself, and typically moves a centre by 0.1 eV, or by 0.3 for an early metal's d and 0.7 for a metal's p."}, "notes": ["Our DFT code projects the states on free atoms' orbitals, made orthogonal by Löwdin's method, and our own script averages over energy, so counts and shares are approximate.", "A shell's centre is the mean energy of the middle 80% of its filled states, over all its element's atoms, and its marks are the means around their 10% and 90% points. Its count includes its share of the bonds, so a formally empty shell has one too.", "Energies are from the valence-band top, and states are counted down to −12 eV, or −17 for Tl 6s, Tl 6p, La 5d and S 3p. A shell may have gaps between its marks, so its centre is a mean and needn't be a level. Weight in a distant band can pull a mark far out, and the centre too.", "The shares of the highest filled and the lowest empty state are means over any states that are degenerate with them. Those within 0.3 eV can differ, since a flatter band nearby can outweigh that state.", "The rest of the states lies in shells that aren't named, such as most elements' outer s, or in no orbital, as between the atoms. Most metals' empty p shells aren't projected on, so their neighbours' counts and shares take in part of that weight.", "The d shell of La is wide enough to take in part of the neighbours' states, so its weight in the filled states can be too high.", "The f shell of La is empty in the free atom, so its count is mixed in from other states, and its weight in the filled states depends much on the projection.", "r²SCAN puts the empty f levels of La too low, so their share of the lowest empty states can be too high.", "These states are calculated without spin–orbit coupling, which would split Tl 6p.", "The remaining notes are on the crystal's structure and ground state.", "r²SCAN+rVV10 puts Cu's and Ag's filled d levels too high, so such a compound's gap is typically 0.6 to 1.1 eV too narrow, and can close."], "structure": {"cell": {"a": 4.126, "b": 14.111, "c": 14.064}, "sites": [["Tl", "4c", 0, 0.1045, 0.25], ["La", "8f", 0, 0.3655, 0.061], ["Cu", "4c", 0, 0.8351, 0.25], ["S", "4a", 0, 0, 0], ["S", "4c", 0, 0.4267, 0.25], ["S", "8f", 0, 0.2624, 0.617]], "relaxed_in": "r²SCAN+rVV10", "starting_structure": "a calculated one from the Alexandria database"}, "values": {"filled_shells": {"Tl 6s": {"electrons_per_atom": 1.9, "centre_eV": -4.47, "lower_mark_eV": -5.7, "upper_mark_eV": -1.7}, "Tl 6p": {"electrons_per_atom": 0.8, "centre_eV": null, "lower_mark_eV": null, "upper_mark_eV": -1.5}, "La 5d": {"electrons_per_atom": 1.8, "centre_eV": null, "lower_mark_eV": null, "upper_mark_eV": -1.3}, "La 4f": {"electrons_per_atom": 0.2, "centre_eV": -1.81, "lower_mark_eV": -3.8, "upper_mark_eV": -0.5}, "Cu 3d": {"electrons_per_atom": 9.7, "centre_eV": -1.72, "lower_mark_eV": -3.3, "upper_mark_eV": -0.6}, "S 3p": {"electrons_per_atom": 4.7, "centre_eV": -2.65, "lower_mark_eV": -4.3, "upper_mark_eV": -1.0}}, "shares_within_0.3_eV_of_the_valence_band_top_percent": {"S 3p": 45, "Cu 3d": 42, "Tl 6s": 3, "La 4f": 3, "La 5d": 3, "Tl 6p": 1, "the rest": 3}, "shares_within_0.3_eV_of_the_conduction_band_bottom_percent": {"La 5d": 75, "S 3p": 8, "La 4f": 8, "Tl 6p": 2, "Cu 3d": 1, "the rest": 5}, "shares_of_the_highest_filled_state_percent": {"S 3p": 49, "Cu 3d": 40, "Tl 6s": 4, "La 4f": 2, "La 5d": 1, "the rest": 3}, "shares_of_the_lowest_empty_state_percent": {"La 5d": 78, "S 3p": 6, "La 4f": 6, "Tl 6p": 4, "Cu 3d": 1, "the rest": 5}}, "ground_state": {"method": "r²SCAN+rVV10", "program": "our DFT code", "energy_above_hull_meV_per_atom": 25, "magnetic_order": "none"}, "notes_on_the_results": {"notes": ["Part of Tl 6p lies far down, among the s bands, which pull its lower mark down to −12.8 eV, and can pull its centre too, which comes out at −4.54 eV, so neither is given as a value.", "Part of La 5d lies far down, among the s bands, which pull its lower mark down to −12.3 eV, and can pull its centre too, which comes out at −3.89 eV, so neither is given as a value."]}, "run_times": {"this_property": ["Our DFT code, r²SCAN+rVV10 single point with density of states (16 atoms, 147 k-points, 784-point k-mesh for the density of states): 63 s on 16 vCPUs (Intel Xeon)."]}}